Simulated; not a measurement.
{"formula": "Rb3Os2Br9", "space_group": "P6_3/mmc", "property": "effective masses", "method": {"name": "r²SCAN+rVV10 without spin–orbit coupling or phonons, as the bare bands' conductivity masses, averaged over each edge's carriers at 300 K", "program": "The DFT code and BoltzTraP2 26.3.1"}, "notes": ["A carrier's mass is the harmonic mean over directions.", "The distance to the next band is the least at one k-point, among the states within 0.1 eV of the edge.", "Spin–orbit coupling on its heavy atoms can change the masses markedly."], "caution": "Some of these results are doubtful; see the notes after them.", "values": {"electron_mass_mₑ": 3.3, "electron_masses_by_direction_mₑ": {"in the ab plane": 2.3, "along c": 23}, "electron_density_of_states_mass_mₑ": 3.4, "effective_density_of_conduction_states_at_300_K_per_cm3": 1.6e+20, "conduction_bottom_at": "Γ", "distance_to_the_next_conduction_band_eV": 0.0, "hole_mass_mₑ": 3.8, "hole_masses_by_direction_mₑ": {"in the ab plane": 4.7, "along c": 2.8}, "hole_density_of_states_mass_mₑ": 5.7, "effective_density_of_valence_states_at_300_K_per_cm3": 3.4e+20, "valence_top_at": "M", "distance_to_the_next_valence_band_eV": 0.0}, "structure": {"cell": {"a": 7.366, "c": 17.78}, "sites": [["Rb", "2b", 0, 0, 0.25], ["Rb", "4f", "1/3", "2/3", 0.0692], ["Os", "4f", "1/3", "2/3", 0.6747], ["Br", "6h", 0.498, -0.004, 0.25], ["Br", "12k", 0.1741, 0.3482, 0.5926]], "relaxed_in": "r²SCAN+rVV10", "starting_structure": "a calculated one from the Materials Project"}, "ground_state": {"method": "r²SCAN+rVV10", "program": "dft", "energy_above_hull_meV_per_atom": 60, "magnetic_order": "none"}, "notes_on_the_results": {"notes": ["The gap of these bands, 0.61 eV, is well under HSE06's with spin–orbit coupling, 1.45, but HSE06 can overstate the gaps of such compounds, so either may be the nearer.", "The remaining notes are on the crystal's structure and ground state.", "At its size, the gap in r²SCAN+rVV10 is typically 20 to 40% too narrow, by our tests, and can be under half the real one."], "on_the_method": {"known_error": "We have no test on bands as narrow as its electrons' and holes', whose masses depend strongly on the functional, and whose real carriers often hop as small polarons."}}, "run_times": {"this_property": ["r²SCAN+rVV10 single point with band energies, 5 runs (28 atoms, 50 k-points): from 13 s (bands at 14 k-points) to 82 s (bands at 320 k-points) on 16 vCPUs (AMD EPYC), summing to 3.6 min.", "BoltzTraP2, band interpolation and Boltzmann transport (28 atoms, 10 bands, 64 irreducible k-points): 3 s on 4 vCPUs (AMD EPYC).", "Together these used 58 vCPU-minutes."]}}